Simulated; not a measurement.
{"formula": "In8Ga3Bi2", "space_group": "C2/m", "property": "plasma frequency and Fermi velocity", "method": {"name": "r²SCAN", "program": "The DFT code and BoltzTraP2 26.3.1", "known_error": "In our tests on 28 metals, its plasma frequencies missed the measured ones by 13% in the median and were mostly too high, most of all in the magnets Fe and FeSn, at 1.7 and 2.6 times the measured."}, "notes": ["BoltzTraP2 interpolated the bands from 10009 irreducible k-points. The sums over the Fermi surface are at 300 K, without spin–orbit coupling. The plasma frequency is Drude's, unscreened. All electrons are taken to have one mean free path λ, which isn't calculated. Correlations that make electrons heavier are left out."], "values": {"plasma_frequency_eV": 5.48, "rms_fermi_velocity_1e5_m_per_s": 8.62, "resistivity_times_mean_free_path_1e-16_ohm_m2": 15.2, "lowest_plasma_frequency_eV": 5.24, "highest_plasma_frequency_eV": 5.86, "resistivity_times_mean_free_path_along_best_axis_1e-16_ohm_m2": 13.9, "resistivity_times_mean_free_path_along_worst_axis_1e-16_ohm_m2": 15.9}, "structure": {"cell": {"a": 19.513, "b": 7.989, "c": 4.389, "beta": 88.31}, "sites": [["In", "4i", 0.1422, 0, 0.769], ["In", "4i", 0.4403, 0, 0.2337], ["In", "8j", 0.1434, 0.2862, 0.2496], ["Ga", "2a", 0, 0, 0], ["Ga", "4h", 0, 0.1914, 0.5], ["Bi", "4i", 0.2641, 0, 0.2843]], "relaxed_in": "r²SCAN", "starting_structure": "a calculated one from the Alexandria database"}, "ground_state": {"method": "r²SCAN", "program": "dft", "energy_above_hull_meV_per_atom": 88, "magnetic_order": "none"}, "notes_on_the_results": {"notes": ["The plasma frequency is 5.86 eV at 8° from the normal to the bc plane, 5.33 along b and 5.24 at 8° from c, with a root mean square of 5.48. On their own k-mesh, these sums have 0.41 states per eV and atom at the Fermi level.", "The resistivity times λ is 13.9 × 10⁻¹⁶ Ω m² at 7° from the normal to the bc plane, 15.8 along b and 15.9 at 7° from c, with a harmonic mean of 15.2."]}, "run_times": {"this_property": ["r²SCAN single point with band energies, 17 runs (13 atoms, 135 k-points): from 9 s (bands at 65 k-points) to 3.5 min (bands at 1,271 k-points) on 16 vCPUs, summing to 24 min.", "BoltzTraP2, band interpolation and Boltzmann transport, 4 runs (13 atoms, 9 bands): from 9 s (65 irreducible k-points) to 17 s (1,271 irreducible k-points) on 4 vCPUs (AMD EPYC), summing to 52 s.", "BoltzTraP2, band interpolation and Boltzmann transport, 2 runs (13 atoms, 9 bands): 34 s (3,581 irreducible k-points) and 4.5 min (10,009 irreducible k-points) on 32 vCPUs (AMD EPYC).", "Together these used 9.0 vCPU-hours."]}}